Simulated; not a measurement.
{"formula": "CaCl2", "space_group": "Pnnm", "property": "relaxed structure and ground state", "method": {"name": "optB86b-vdW", "program": "VASP 6.6.1", "in_general": "The crystal is relaxed with density functional theory in VASP, a plane-wave PAW code, using optB86b-vdW, a nonlocal van der Waals functional, with spin. DFT starts from a learned potential's guess (PET-MAD or PET-OMat) where that lies near the starting structure, and from the starting structure too where the guess goes far. A few collinear magnetic orders are tried wherever a moment survives, and the relaxation keeps the starting symmetry unless such an order lowers it. All this is at 0 K, for perfectly ordered crystals, without zero-point energy, spin–orbit coupling or a Hubbard U. VASP gives the energies, forces and stresses, and our own optimiser moves the atoms and the cell, with the stress corrected for the finite cutoff."}, "values": {"volume_Å3_per_atom": 27.36, "density_g_per_cm3": 2.25, "formation_energy_eV_per_atom": -2.645, "band_gap_eV": 5.44, "least_direct_gap_eV": 5.44, "magnetic_order": "none"}, "structure": {"cell": {"a": 6.162, "b": 6.463, "c": 4.121}, "sites": [["Ca", "2a", 0, 0, 0], ["Cl", "4g", 0.2615, 0.3416, 0]], "relaxed_in": "optB86b-vdW", "starting_structure": "a measured one from the Crystallography Open Database", "before_relaxation": {"space_group": "Pnnm", "cell": {"a": 6.24, "b": 6.43, "c": 4.2}, "sites": [["Ca", "2a", 0, 0, 0], ["Cl", "4g", 0.275, 0.325, 0]]}}, "measured": ["Measured at an unlisted temperature: a = 6.240 Å, b = 6.430 Å and c = 4.200 Å (Zeitschrift für Kristallographie 90, 374, 1935; COD 1011280). Cells that old were often given in kX units, and so may be 0.2% too short. The relaxed volume is 2.6% smaller. In the measured cell, the relaxed fractional coordinates put every atom within 0.14 Å of its measured place."], "notes_on_the_results": {"notes": ["Relaxed CaCl₂: space group Pnnm, 6 atoms in the primitive cell, 27.36 Å³ per atom, 2.25 g/cm³", "Neighbours: Ca has 6 Cl at 2.73 Å [CaCl₆ octahedron, angles 82 to 98°]. Cl has 3 Ca at 2.73 Å.", "Formation energy: −2.645 eV per atom, from fcc Ca (space group Fm-3m) and Cl₂ molecules.", "Magnetism: no moments survive from a start with parallel spins.", "Band gap (optB86b-vdW): 5.44 eV, direct, at Γ."]}, "run_times": {"this_calculation": ["VASP, optB86b-vdW single point, 2 runs (6 atoms): 21 s (24 k-points, spin-polarised, light settings) and 31 s (128 k-points) on 16 vCPUs.", "The learned potential PET-OMat, finite-difference Hessian to precondition DFT's relaxation (6 atoms): 9 s on 4 vCPUs (AMD EPYC).", "VASP, optB86b-vdW relaxation (6 atoms, 24 k-points, 5 steps): 75 s on 16 vCPUs (Intel Xeon).", "VASP, optB86b-vdW single point with band energies (6 atoms, 54 k-points, bands at 98 k-points): 44 s on 16 vCPUs (AMD EPYC).", "Together these used 46 vCPU-minutes."]}}